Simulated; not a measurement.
{"formula": "CaAg2HfF8", "space_group": "Pmmm", "property": "band gap under pressure", "method": {"name": "r²SCAN, from cells of slightly less and more volume with the shape and atoms relaxed, at 0 K", "program": "dft", "known_error": "In our tests of r²SCAN on nine mostly stiff crystals without moments, the gap's dE/d ln V was on average 1.0 eV from the measured one and its dE/dP 7 meV per GPa, though a soft crystal's error per GPa can be many times that."}, "notes": ["The slopes leave out spin–orbit coupling, which can change them.", "The remaining notes are on the crystal's structure and ground state.", "r²SCAN puts Cu's and Ag's filled d levels too high, so such a compound's gap is typically 1 to 2 eV too narrow, and can close."], "caution": "Some of these results are doubtful; see the notes after them.", "structure": {"cell": {"a": 3.716, "b": 5.876, "c": 7.596}, "sites": [["Ag", "2q", 0, 0, 0.2355], ["Ca", "1f", 0.5, 0.5, 0], ["Hf", "1h", 0.5, 0.5, 0.5], ["F", "2m", 0, 0.2725, 0], ["F", "2n", 0, 0.3044, 0.5], ["F", "4v", 0.5, 0.2898, 0.2826]], "relaxed_in": "r²SCAN", "starting_structure": "a calculated one from the Alexandria database"}, "values": {"gap_slope_with_pressure_meV_per_GPa": -4.0, "gap_slope_with_log_volume_eV": 0.31, "least_direct_gap_slope_with_log_volume_eV": 0.35, "hydrostatic_bulk_modulus_GPa": 78.1}, "ground_state": {"method": "r²SCAN", "program": "dft", "energy_above_hull_meV_per_atom": 66, "band_gap_eV": 2.96, "band_gap_with_spin_orbit_eV": 2.88, "magnetic_order": "none"}, "notes_on_the_results": {"notes": ["With 2% less and more volume (steps of 0.02 in ln V), and the shape and atoms relaxed, the pressure changes by +1.65 and −1.48 GPa, which is a bulk modulus of 78.1 GPa. Each 1% of volume changes a by 0.22%, b by 0.39% and c by 0.39%.", "The r²SCAN gap changes by −6 meV when squeezed and by +6 meV when stretched, so dE/d ln V is 0.31 eV and dE/dP is −4.0 meV per GPa.", "The least direct gap changes by −7 meV when squeezed and by +7 meV when stretched, so its dE/d ln V is 0.35 eV and its dE/dP is −4.4 meV per GPa.", "A slope of under 1 eV in the volume is within the method's error, so even its sign is unsure."]}, "run_times": {"this_property": ["r²SCAN relaxation in a fixed cell, 6 runs (12 atoms, 240 k-points): from 7 s (1 step) to 18 s (5 steps) on 16 vCPUs (AMD EPYC), summing to 70 s.", "r²SCAN single point with band energies, 3 runs (12 atoms, 48 k-points, bands at 59 k-points): 14 to 17 s each on 4 vCPUs, summing to 47 s.", "Together these used 22 vCPU-minutes."]}}